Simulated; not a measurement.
{"formula": "CaAgP", "space_group": "P-62m", "property": "phonon spectrum", "method": {"name": "harmonic phonons by finite displacements in r²SCAN", "program": "The DFT code for the forces and phonopy 4.13 for the interpolation, with our own scripts for the force constants and sums", "known_error": "In our tests on crystals that r²SCAN makes metals without moments, the entropy at 298 K was typically 2% from the measured one and at worst 13% too low (13 crystals), the highest optical frequency at Γ, without any longitudinal shift, typically 4% and at worst 14% (14), and the zone's boundary wasn't tested."}, "notes": ["The force constants are from frozen waves at 6 distinct wavevectors, on a superlattice that is at least 14 Å across.", "The electrons are smeared by 0.15 eV, which weakens any anomaly that comes from the Fermi surface.", "The sums over the modes are given whether or not the crystal survives to each temperature, and leave out anharmonicity, thermal expansion and the electrons' part.", "The k-points can move a metal's low modes far: in our tests a denser mesh raised one by half in one metal, and made a large imaginary one real in another.", "An instability that the Fermi surface causes between the calculated wavevectors could be missed, as could a weak one to a uniform strain.", "The Debye temperature is that of a Debye spectrum with the same mean frequency, and can lie far from the usual one, which rests on the sound waves.", "The dispersion's lines are in the reciprocal axes of the conventional cell, and run from Γ up to the wave that doubles the primitive cell. A point with * is interpolated, which is least sure for the lowest branches, and can make a real mode imaginary."], "caution": "Some of these results are doubtful; see the notes after them.", "structure": {"cell": {"a": 7.031, "c": 4.184}, "sites": [["Ca", "3f", 0.4119, 0, 0], ["Ag", "3g", 0.7482, 0, 0.5], ["P", "1a", 0, 0, 0], ["P", "2d", "1/3", "2/3", 0.5]], "relaxed_in": "r²SCAN", "starting_structure": "a measured one from the Crystallography Open Database"}, "values": {"has_imaginary_modes": false, "highest_frequency_cm-1": 295, "optical_frequencies_at_gamma_cm-1": [73, 73, 81, 84, 84, 108, 113, 127, 127, 175, 175, 189, 190, 190, 190, 204, 234, 234, 246, 250, 255, 255, 269, 269], "frequencies_at_zone_boundary_cm-1": {"M": [59, 63, 63, 65, 71, 77, 84, 90, 109, 130, 135, 147, 152, 164, 174, 180, 185, 190, 225, 232, 237, 244, 249, 253, 271, 281, 283], "A": [66, 66, 75, 75, 85, 86, 86, 89, 92, 151, 151, 168, 168, 177, 184, 184, 196, 219, 224, 224, 241, 241, 259, 260, 266, 272, 272], "L": [67, 69, 72, 75, 76, 77, 80, 89, 91, 131, 163, 171, 171, 178, 184, 187, 208, 212, 225, 241, 244, 247, 247, 260, 261, 264, 271]}, "dispersion_cm-1": {"(ζ, 0, 0)": {"ζ = 0": [0, 0, 0, 73, 73, 81, 84, 84, 108, 113, 127, 127, 175, 175, 189, 189, 189, 190, 204, 234, 234, 246, 250, 255, 255, 269, 269], "ζ = 1/4*": [38, 39, 61, 71, 72, 75, 81, 89, 108, 120, 131, 142, 159, 163, 175, 177, 190, 207, 214, 236, 239, 243, 253, 254, 256, 271, 280], "ζ = 1/2": [59, 63, 63, 65, 71, 77, 84, 90, 109, 130, 135, 147, 152, 164, 174, 180, 185, 190, 225, 232, 237, 244, 249, 253, 271, 281, 283]}, "(ζ, ζ, 0)": {"ζ = 0": [0, 0, 0, 73, 73, 81, 84, 84, 108, 113, 127, 127, 175, 175, 189, 189, 189, 190, 204, 234, 234, 246, 250, 255, 255, 269, 269], "ζ = 1/3*": [64, 64, 67, 67, 67, 70, 89, 89, 110, 142, 142, 143, 146, 146, 173, 190, 197, 197, 209, 231, 231, 245, 249, 249, 281, 283, 283], "ζ = 1/2": [59, 63, 63, 65, 71, 77, 84, 90, 109, 130, 135, 147, 152, 164, 174, 180, 185, 190, 225, 232, 237, 244, 249, 253, 271, 281, 283]}, "(0, 0, ζ)": {"ζ = 0": [0, 0, 0, 73, 73, 81, 84, 84, 108, 113, 127, 127, 175, 175, 189, 189, 189, 190, 204, 234, 234, 246, 250, 255, 255, 269, 269], "ζ = 1/4": [53, 53, 71, 71, 73, 82, 85, 85, 101, 136, 136, 162, 172, 172, 186, 187, 187, 214, 230, 230, 236, 243, 249, 249, 271, 271, 292], "ζ = 1/2": [66, 66, 75, 75, 85, 86, 86, 89, 92, 151, 151, 168, 168, 177, 184, 184, 196, 219, 224, 224, 241, 241, 259, 260, 266, 272, 272]}}, "density_of_states": {"bin_width_cm-1": 20, "percent_of_modes": [0, 0, 3, 18, 10, 2, 4, 7, 12, 5, 7, 8, 14, 10, 1]}, "mean_frequency_cm-1": 166, "mean_frequency_by_element_cm-1": {"Ca": 187, "Ag": 83, "P": 228}, "debye_temperature_of_the_mean_frequency_K": 319, "widest_gap_cm-1": 0, "zero_point_energy_meV_per_atom": 30.9, "vibrational_free_energy_meV_per_atom": {"50 K": 30, "100 K": 26, "200 K": 6, "298 K": -24, "600 K": -161, "1000 K": -401}, "vibrational_entropy_J_per_K_mol_atoms": {"50 K": 4.0, "100 K": 12.0, "200 K": 25.3, "298 K": 34.3, "600 K": 51.2, "1000 K": 63.8}, "isochoric_heat_capacity_J_per_K_mol_atoms": {"50 K": 7.6, "100 K": 15.7, "200 K": 21.8, "298 K": 23.4, "600 K": 24.6, "1000 K": 24.8}, "isochoric_specific_heat_at_298_K_J_per_g_K": 0.393, "mean_on_site_force_constant_N_per_m": {"Ca": 88, "Ag": 50, "P": 99}, "rms_displacement_along_one_axis_at_298_K_Å": {"Ca": 0.088, "Ag": 0.111, "P": 0.084}, "rms_displacement_along_one_axis_at_0_K_Å": {"Ca": 0.05, "Ag": 0.045, "P": 0.051}, "rms_displacement_by_axis_at_298_K_Å": {"Ca": {"c": 0.089, "perpendicular to c": 0.088}, "Ag": {"c": 0.121, "perpendicular to c": 0.105}, "P": {"c": 0.084, "perpendicular to c": 0.084}}}, "ground_state": {"method": "r²SCAN", "program": "dft", "energy_above_hull_meV_per_atom": 0, "magnetic_order": "none"}, "notes_on_the_results": {"notes": ["The zone's boundary is listed only where a wave doubles the cell. The softest mode there has 89% of its kinetic energy on Ag, and moves the atoms mostly along c. Ag moves furthest.", "The spectrum has no gap wider than 6 cm⁻¹.", "It's calculated as a metal, without LO–TO splitting, so if the real crystal has a gap, the top of each band of modes may be too low.", "The remaining notes are on the crystal's structure and ground state.", "The ground state's bands, in r²SCAN, touch or overlap only slightly, and that functional can close a real gap."]}, "run_times": {"this_property": ["r²SCAN single point (9 atoms, 576 k-points): 34 s on 4 vCPUs (Intel Xeon).", "r²SCAN single point, 39 runs: from 22 s (9 atoms, 576 k-points) to 5.1 min (36 atoms, 144 k-points) on 16 vCPUs, summing to 54 min.", "phonopy, phonon spectrum and thermal properties from given force constants (9 atoms): 2 s on 4 vCPUs (AMD EPYC).", "phonopy, phonon density of states from given force constants (9 atoms): 2 s on 4 vCPUs (AMD EPYC).", "phonopy, phonon dispersion from given force constants (9 atoms): 1 s on 4 vCPUs (AMD EPYC).", "Together these used 14 vCPU-hours."]}}